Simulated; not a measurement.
{"formula": "Bi2Te2S", "space_group": "R-3m", "property": "one free layer's structure and bands, and the energy to peel it off the crystal", "method": {"name": "r²SCAN+rVV10, with HSE06 for the gap that is marked so", "program": "dft", "known_error": "In our tests its exfoliation energies lay within the wide scatter of measurements for three crystals and 35% under the one measurement for a fourth, the gaps of 11 monolayers were on average a fifth narrower than tunnelling spectra give on a substrate (which itself narrows them), and the ionisation energies of three dichalcogenides were within 0.15 eV of the usual values on a substrate, so that with the narrow gaps their affinities came out 0.4 to 0.6 eV too large, while wide-gap BN's ionisation energy was 1.5 eV too small. Those tests were all without HSE06."}, "notes": ["The layer's other figures leave out spin–orbit coupling.", "The shortest contact between the crystal's layers is Te–Te.", "The layer was relaxed with about 14 Å of vacuum between its images, keeping its symmetry, and wasn't tested for distortions or unstable vibrations. Its cell is converged to about 0.3% by its stress, with any steps made between relaxations in fixed cells.", "The space group and the ground state are the bulk crystal's, as are the sizes of the errors in the later notes, though their warnings about the method hold for the layer too.", "The remaining notes are on the crystal's structure and ground state.", "The ground state's two gaps alone don't show whether spin–orbit coupling has inverted the bands.", "Without spin–orbit coupling, the gap in r²SCAN+rVV10 of a compound of Pb, Bi or Po can be far wider than the real one, as it is in PbTe and Bi₂Te₃.", "With spin–orbit coupling a gap in r²SCAN+rVV10 is usually too narrow, unless the bands are inverted, so it needn't be nearer the real one than the gap without."], "caution": "Some of these results are doubtful; see the notes after them.", "structure": {"free_layer": {"layer_group_in_its_standard_setting": "p-3m1", "cell": {"a": 4.243, "b": 4.243, "gamma": 120.0}, "columns": ["element", "x", "y", "height_Å"], "atoms": [["Bi", 0.6667, 0.3333, -1.744], ["Bi", 0.3333, 0.6667, 1.744], ["Te", 0.3333, 0.6667, -3.52], ["Te", 0.6667, 0.3333, 3.52], ["S", 0.0, 0.0, 0.0]], "relaxed_in": "r²SCAN+rVV10"}, "bulk_crystal": {"cell": {"a": 4.256, "c": 30.54}, "sites": [["Bi", "6c", 0, 0, 0.3901], ["Te", "6c", 0, 0, 0.2185], ["S", "3a", 0, 0, 0]], "relaxed_in": "r²SCAN+rVV10", "starting_structure": "a measured one from the Crystallography Open Database"}}, "values": {"exfoliation_energy_meV_per_Å2": 18.1, "exfoliation_energy_meV_per_atom": 57, "layer_band_gap_eV": 1.21, "layer_gap_is_direct": false, "layer_least_direct_gap_eV": 1.51, "layer_valence_top_at": "a point 0.2 of the way from Γ to K", "layer_conduction_bottom_at": "Γ", "layer_band_gap_hse06_eV": 1.43, "layer_band_gap_with_spin_orbit_eV": 0.48, "layer_ionisation_energy_eV": 5.67, "layer_electron_affinity_eV": 4.46, "layer_magnetic_order": "none", "layer_thickness_between_outermost_nuclei_Å": 7.04, "layer_strain_when_freed_percent": -0.3, "layer_spacing_in_the_crystal_Å": 10.18, "shortest_contact_between_layers_Å": 4.01}, "ground_state": {"method": "r²SCAN+rVV10", "program": "dft", "energy_above_hull_meV_per_atom": 0, "magnetic_order": "none"}, "notes_on_the_results": {"notes": ["Where the edges lie is less sure than the gap, since other valleys may come close.", "In HSE06, by the DFT code, at the same positions and without spin–orbit coupling, the layer's gap is 1.43 eV, indirect by 0.30 eV. The crystal's gap in HSE06 is 0.78 eV.", "In the DFT code's r²SCAN+rVV10, the layer's gap is 0.48 eV with spin–orbit coupling and 1.21 eV without.", "The remaining notes are on the crystal's structure and ground state.", "Learned potentials relaxed some other structures of this formula and put them higher, and DFT didn't calculate them, so one may still be lower."]}, "run_times": {"this_property": ["r²SCAN+rVV10 single point, 8 runs (5 atoms): from 8 s (64 k-points, cell with vacuum) to 22 s (256 k-points) on 4 vCPUs, summing to 95 s.", "r²SCAN+rVV10 relaxation in a fixed cell, 3 runs (5 atoms, 64 k-points, cell with vacuum): from 29 s (3 steps) to 64 s (5 steps) on 4 vCPUs, summing to 2.1 min.", "r²SCAN+rVV10 single point with band energies, 8 runs (5 atoms, 36 k-points, cell with vacuum): from 14 s (bands at 76 k-points) to 24 s (bands at 63 k-points) on 4 vCPUs, summing to 2.6 min.", "HSE06 single point with band energies, 2 runs (5 atoms): 44 s (100 k-points, bands at 3 k-points) and 2.1 min (98 k-points, bands at 4 k-points, cell with vacuum) on 16 vCPUs.", "r²SCAN+rVV10+SOC single point with band energies, 2 runs (5 atoms, 25 k-points, cell with vacuum): 11 s (bands at 12 k-points) and 24 s (with a search for the band edges) on 16 vCPUs (AMD EPYC).", "Together these used 80 vCPU-minutes."]}}